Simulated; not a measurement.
{"formula": "Ti2MnAl", "space_group": "P4/mmm", "property": "magnetic ground state among collinear orders", "method": {"name": "r²SCAN", "program": "dft", "known_error": "On metals of V to Ni other than oxides and halides in our tests, it told rightly whether a magnet has a net moment or is an antiferromagnet in 82 of 96, made strong magnets' net moments 14% too large on average, and gave moments to 13 of 22 that have no magnetic order. Its competing phases and elements may have used one too. Put on one zero, their energies agreed within 0.13 meV per atom in nine of ten, but about one magnetic run in fifty ended in another state."}, "values": {"magnetic_order": "none", "kind_of_order_is_decided_in_this_method": true, "net_moment_μB_per_formula_unit": 0.0}, "structure": {"cell": {"a": 3.06, "c": 6.18}, "sites": [["Ti", "2g", 0, 0, 0.2245], ["Mn", "1c", 0.5, 0.5, 0], ["Al", "1d", 0.5, 0.5, 0.5]], "relaxed_in": "r²SCAN", "starting_structure": "a calculated one from the Open Quantum Materials Database"}, "ground_state": {"method": "r²SCAN", "program": "dft", "energy_above_hull_meV_per_atom": 51}, "notes_on_the_results": {"notes": ["The crystal lies 51 meV per atom above another structure of this formula, one from the Materials Project in space group F-43m.", "No lower state came from starting with parallel or opposed spins."]}}